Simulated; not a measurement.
{"formula": "YTiNi2", "space_group": "P4/mmm", "property": "optical response and colour of a metal", "method": {"name": "r²SCAN", "program": "dft", "known_error": "In our tests on 21 metals, its reflectance near 633 nm missed the measured one by 4 percentage points in the median, but by 19 to 28 in copper, TiN and AuAl₂, and in an earlier test by 38 in VN."}, "notes": ["The spectrum is that of independent particles, without local fields or spin–orbit coupling. The free electrons' damping isn't calculated, but taken as 0.1 eV. The transitions between bands are smeared by 0.1 eV, and their lifetimes, which would smooth peaks and dips, are left out.", "A reflectance is a flat surface's at normal incidence, and the colour is that of its mirror reflection in daylight. They and ε are means over polarisations. The film is free-standing and has that mean ε, and the sunlight is AM1.5G. The sphere is far smaller than the wavelength, and a value for a range is a mean over photon energy. The dip is the lowest clear local minimum from 390 to 750 nm, and its place is only rough.", "The lowest plasmon is taken as the first energy at which ε₁ rises through zero with an ε₂ under 2, or under 5 if that zero is sharp. The strongest peak of energy loss can lie far higher. Over 8 eV ε₁ often grazes zero, so the plasmon can be many eV wide, and another zero could have counted. Its energy hasn't been tested against measurement."], "structure": {"cell": {"a": 3.092, "c": 6.711}, "sites": [["Y", "1a", 0, 0, 0], ["Ti", "1b", 0, 0, 0.5], ["Ni", "2h", 0.5, 0.5, 0.307]], "relaxed_in": "r²SCAN", "starting_structure": "a calculated one from the Alexandria database"}, "values": {"unscreened_plasma_energy_of_free_electrons_eV": 4.46, "least_unscreened_plasma_energy_over_polarisations_eV": 2.93, "polarisation_of_plasmon_and_onset": "across c", "lowest_plasmon_eV": 14.14, "interband_onset_eV": null, "reflectance_percent": {"450 nm": 42, "550 nm": 50, "633 nm": 53, "650 nm": 53}, "permittivity_at_633_nm": {"ε1": -0.1, "ε2": 18}, "dip_in_reflectance": {"wavelength_nm": 460, "reflectance_percent": 42}, "interband_ε2": {"0.5 eV": 59, "0.75 eV": 30, "1 eV": 26, "1.25 eV": 25, "1.5 eV": 22, "2 eV": 18, "3 eV": 17, "5 eV": 6.0}, "plasmonic_quality_−ε1/ε2_at_633_nm": 0.01, "colour_CIELAB": {"L*": 76, "a*": 2, "b*": 7, "C*": 7}, "sunlight_absorbed_by_an_opaque_piece_percent": 43, "daylight_through_a_10_nm_film_percent": 29, "width_of_hyperbolic_range_eV": 0.0, "absorption_of_a_small_sphere_in_water_um2_per_um3": {"400 to 700 nm": 15, "700 to 1350 nm": 6.4}, "mean_interband_ε2_from_800_to_2500_nm": 29}, "ground_state": {"method": "r²SCAN", "program": "dft", "energy_above_hull_meV_per_atom": 59, "magnetic_order": "none"}, "notes_on_the_results": {"notes": ["The free electrons' plasma energy is 4.46 eV (5.1 across c and 2.9 along c). The plasmon is given for light polarised across c, where the crystal conducts best. That polarisation's ε₁ first rises through zero at 1.63 eV, but with an ε₂ of 15 that is too damped to count as a plasmon. The lowest zero that is sharp, or has little loss, is the plasmon at 14.14 eV.", "Up to 8 eV, the mean ε₂ of the transitions between bands has local peaks of 17 at 3.1 eV and 7.0 at 5.7 eV. For light polarised across c, the ε₂ of the transitions between bands is already over 1 at 0.3 eV, the lowest energy that is looked at, so no onset is given. A clear window, in which it stays under 1 just above the plasmon, is looked for only where the plasmon lies under 5 eV.", "At 633 nm, by axis, ε is 2.2 + 19i across c and −4.8 + 16i along c. Depending on the polarisation, it reflects 51% across c and 57% along c, a contrast of 6 points.", "The absorption of a small sphere of it in water has no strong, clear peak between 0.5 and 5 eV, but rises to 89 μm² per μm³ by 5 eV. The sphere's plasmon needs ε₁ near −3.5 and a small ε₂.", "From 0.52 eV to 1.38 eV, ε₁ is negative for one polarisation and positive for another, and that is the widest of several such stretches. But to count as hyperbolic it has to be larger in size than ε₂ in both, and no such range is 0.05 eV wide. Within that stretch it comes nearest at 0.75 eV, where ε is −48 + 34i across c and 20 + 35i along c."]}, "run_times": {"this_property": ["r²SCAN single point with independent-particle optics (4 atoms, 968 k-points, 484-point k-mesh for the optics, 72 bands, k·p interpolation between the k-points): 33 s on 4 vCPUs (Intel Xeon)."]}}